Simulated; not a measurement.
{"formula": "MnV4O12", "space_group": "P1", "property": "altermagnetism and spin splitting", "method": {"name": "r²SCAN+U (U = 1.7 eV on Mn and 1 eV on V)", "program": "dft", "known_error": "Its classing of a given order agreed with a second analysis for all 137 antiferromagnets in our tests, so it is as sure as the calculated order and structure."}, "notes": ["The remaining notes are on the crystal's structure and ground state.", "In our tests on oxides, the gap in r²SCAN with a U missed measured ones by 0.5 eV on average, and was about as often too wide as too narrow.", "r²SCAN+U can choose the wrong magnetic order, or give one to a crystal that really has none."], "structure": {"cell": {"a": 4.842, "b": 5.239, "c": 7.332, "alpha": 83.16, "beta": 88.87, "gamma": 88.87}, "sites": [["Mn", "1a", -0.001, -0.0025, -0.0002], ["V", "1a", 0.0126, 0.5984, 0.7774], ["V", "1a", 0.4712, 0.1007, 0.2851], ["V", "1a", 0.5162, 0.1284, 0.7699], ["V", "1a", 0.9764, 0.5876, 0.3072], ["O", "1a", 0.1133, 0.668, 0.0685], ["O", "1a", 0.1977, 0.9552, 0.7758], ["O", "1a", 0.1917, 0.3388, 0.3641], ["O", "1a", 0.3208, 0.8429, 0.3743], ["O", "1a", 0.3211, 0.4533, 0.7516], ["O", "1a", 0.3329, 0.1415, 0.0663], ["O", "1a", 0.6151, 0.1279, 0.5606], ["O", "1a", 0.6902, 0.4506, 0.2637], ["O", "1a", 0.7176, 0.8518, 0.8786], ["O", "1a", 0.8133, 0.9684, 0.2267], ["O", "1a", 0.8273, 0.3141, 0.8771], ["O", "1a", 0.8903, 0.6463, 0.5668]], "relaxed_in": "r²SCAN+U (U = 1.7 eV on Mn and 1 eV on V)", "starting_structure": "a calculated one from the Materials Project"}, "values": {"is_altermagnet": false, "largest_spin_moment_within_a_sphere_μB": 2.51}, "ground_state": {"method": "r²SCAN+U", "program": "dft", "energy_above_hull_meV_per_atom": 70, "magnetic_order": "antiferromagnetic"}, "notes_on_the_results": {"notes": ["In the calculated order, spins are opposed in all of the Mn–Mn pairs at 4.84 Å and in all at 5.24 Å. The real crystal's pattern can be another.", "It isn't an altermagnet, since a translation takes one spin's atoms to the other's, which makes the two spins' bands the same at every k-point. None of the orders that were searched is one."]}}